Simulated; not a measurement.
{"formula": "Cr2RhC", "space_group": "R3m", "property": "orbital make-up of the electronic states", "method": {"name": "r²SCAN, with Löwdin's projections of the states", "program": "our DFT code", "known_error": "In our tests on 61 crystals, our DFT code and VASP agreed within 0.05 eV on a centre and 1 point on a share nine times in ten, but another choice of orbitals often changes a share by 10 to 60% of itself, and typically moves a centre by 0.1 eV, or by 0.3 for an early metal's d and 0.7 for a metal's p."}, "notes": ["Our DFT code projects the states on free atoms' orbitals, made orthogonal by Löwdin's method, and our own script averages over energy, so counts and shares are approximate.", "A shell's centre is the mean energy of the middle 80% of its filled states, over all its element's atoms, and its marks are the means around their 10% and 90% points. Its count includes its share of the bonds, so a formally empty shell has one too.", "Energies are from the Fermi level, and states are counted down to −12 eV, or −17 for Cr 3d and C 2p. A shell may have gaps between its marks, so its centre is a mean and needn't be a level. Weight in a distant band can pull a mark far out, and the centre too.", "Densities of states are of both spins, and are converged to about 5%, except beside narrow peaks and in dips. Those at the Fermi level are averaged over about 0.1 eV, so beside a steep edge they take in its tail.", "The rest of the states lies in shells that aren't named, such as most elements' outer s, or in no orbital, as between the atoms. Most metals' empty p shells aren't projected on, so their neighbours' counts and shares take in part of that weight.", "The remaining notes are on the crystal's structure and ground state.", "r²SCAN puts the magnetic metals Cr, Fe and Co too low in energy beside many of their compounds, so one that has been made can seem unstable, most of all where that element is among its competing phases.", "r²SCAN can give a metal moments that are too large, or that the real one lacks, and can choose the wrong order."], "caution": "The crystal's structure or ground state is in some doubt; see the notes after the results.", "structure": {"cell": {"a": 2.795, "c": 19.411}, "sites": [["Cr", "3a", 0, 0, 0], ["Cr", "3a", 0, 0, 0.2155], ["Rh", "3a", 0, 0, 0.442], ["C", "3a", 0, 0, 0.6059]], "relaxed_in": "r²SCAN", "starting_structure": "a calculated one from the Alexandria database"}, "values": {"filled_shells": {"Cr 3d": {"electrons_per_atom": 5.0, "centre_eV": -2.78, "lower_mark_eV": -6.5, "upper_mark_eV": -0.5}, "Rh 4d": {"electrons_per_atom": 8.2, "centre_eV": -3.03, "lower_mark_eV": -4.8, "upper_mark_eV": -1.0}, "C 2p": {"electrons_per_atom": 3.2, "centre_eV": -5.06, "lower_mark_eV": -6.9, "upper_mark_eV": -2.5}}, "states_at_the_fermi_level_per_eV_per_atom": 0.82, "mean_states_per_eV_per_atom_in_ranges_from_the_fermi_level": {"−1.5 to 0 eV": 0.83, "−0.3 to 0 eV": 0.69, "0 to 0.3 eV": 0.92, "0 to 1.5 eV": 0.92}, "shares_at_the_fermi_level_percent": {"Cr 3d": 68, "Rh 4d": 24, "C 2p": 4, "the rest": 4}, "states_at_the_fermi_level_per_eV_per_atom_of_its_element": {"Cr 3d": 1.11, "Rh 4d": 0.77, "C 2p": 0.14}}, "ground_state": {"method": "r²SCAN", "program": "our DFT code", "energy_above_hull_meV_per_atom": 71, "magnetic_order": "antiferromagnetic"}, "notes_on_the_results": {"notes": ["Within 1.5 eV of the Fermi level the density of states, per eV and atom and averaged over about 0.1 eV, is highest (1.07) at +0.40 eV. Within 1.5 eV of the Fermi level it is lowest (0.65) at −0.20 eV.", "The remaining notes are on the crystal's structure and ground state.", "In its magnetic order, a distortion shifts atoms by up to 0.04 Å, which is averaged out in the structure that is given."]}, "run_times": {"this_property": ["Our DFT code, r²SCAN single point with density of states (8 atoms, 624 k-points, 3,220-point k-mesh for the density of states, spin-polarised): 69 s on 16 vCPUs (AMD EPYC)."]}}